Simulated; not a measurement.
{"formula": "SrCa2TeO6", "space_group": "P2_1/c", "property": "spin–orbit splittings at the band edges", "method": {"name": "r²SCAN with spin–orbit coupling", "program": "dft", "known_error": "In our tests on 11 semiconductors with no atom heavier than tellurium, r²SCAN's split-off energies were typically 5% under the measured ones (in Carrier and Wei, arXiv:cond-mat/0403409), while its gaps are usually too narrow, and its spin splittings have had only one test against measurement (Sakano et al., arXiv:1205.3005)."}, "notes": ["The bands, and so the gap, were made self-consistent with spin–orbit coupling, with no atom moved.", "The crystal has an inversion, which with time reversal keeps every level twofold, so no band's spins are split.", "Coordinates of k are in the reciprocal axes of the conventional cell.", "The remaining notes are on the crystal's structure and ground state.", "The gap in r²SCAN is typically 20 to 30% too narrow, by our tests."], "values": {"r²SCAN_gap_without_the_coupling_eV": 4.06, "r²SCAN_gap_with_the_coupling_eV": 4.06, "valence_top_at": "zone-boundary point k = (0.5, 0, 0)", "conduction_bottom_at": "Γ", "valence_spin_splitting_meV": 0, "valence_spin_splitting_coefficient_α_eV_Å": 0, "conduction_spin_splitting_meV": 0, "conduction_spin_splitting_coefficient_α_eV_Å": 0}, "structure": {"cell": {"a": 5.635, "b": 5.996, "c": 9.874, "beta": 123.79}, "sites": [["Sr", "2a", 0, 0, 0], ["Ca", "4e", 0.2191, 0.0453, 0.731], ["Te", "2d", 0.5, 0, 0.5], ["O", "4e", 0.1774, 0.1635, 0.4638], ["O", "4e", 0.2505, 0.7403, 0.4053], ["O", "4e", 0.4102, 0.0897, 0.2875]], "relaxed_in": "r²SCAN", "starting_structure": "a calculated one from the Alexandria database"}, "ground_state": {"method": "r²SCAN", "program": "dft", "energy_above_hull_meV_per_atom": 61, "magnetic_order": "none"}, "notes_on_the_results": {"notes": ["Without the coupling, neither edge is a threefold level that lies clear of the other bands, so no split-off energy is given."]}, "run_times": {"this_property": ["r²SCAN+SOC single point with band energies (20 atoms, 36 k-points, with a search for the band edges over many further k-points): 16 s on 16 vCPUs (AMD EPYC)."]}}